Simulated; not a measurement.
{"material": "amorphous Hf₅₉Al₄₁ oxynitride with 42% N", "nominal_atomic_percent": {"Al": 16.51, "Hf": 23.76, "N": 25.09, "O": 34.65}, "how_its_cells_were_made": "The learned potential PET-MAD-S 1.6 cooled 6 melts of about 98 atoms (starting temperature 4100 to 4500 K) at 91 to 99 K/ps, with its pressure corrected to DFT's, to 45% of their starting temperature, and then to 300 K in a few ps. VASP, in r²SCAN+rVV10 without spin, then relaxed each glass's atoms and volume at 0 K. Springs kept the hot anions from pairing. So fast a quench leaves more disorder than a real glass has, and the composition may really crystallise or unmix.", "cell": "Number 6 of 6. One cell's values scatter about the glass's.", "atoms_in_the_cell": {"Al": 16, "Hf": 23, "N": 24, "O": 34}, "structure": {"method": "A learned potential's quench, last relaxed in r²SCAN+rVV10 by our DFT code.", "cubic_cell_side_angstrom": 10.572, "positions_angstrom": {"Al": [[6.84, 1.0, 1.73], [7.88, 6.3, 5.52], [10.01, 4.93, 4.55], [5.61, 8.0, 5.81], [4.32, 0.28, 10.51], [9.85, 5.96, 8.16], [1.52, 10.48, 10.43], [8.43, 8.5, 1.91], [10.34, 7.97, 10.05], [2.81, 7.99, 0.59], [6.6, 3.66, 2.76], [5.17, 6.1, 0.61], [5.61, 9.54, 2.77], [8.79, 10.49, 9.97], [3.31, 1.9, 8.01], [1.94, 4.32, 3.58]], "Hf": [[4.77, 6.45, 3.31], [8.47, 8.6, 7.3], [8.65, 10.48, 4.5], [7.89, 5.54, 1.06], [0.59, 10.53, 7.72], [0.5, 5.54, 1.01], [1.89, 2.8, 0.11], [4.79, 4.2, 5.8], [7.83, 3.17, 6.66], [9.08, 2.8, 9.51], [2.6, 0.73, 2.37], [3.83, 8.68, 7.96], [3.06, 9.31, 4.96], [2.21, 6.23, 5.8], [2.86, 5.35, 9.04], [9.95, 2.11, 2.04], [0.85, 3.71, 7.31], [6.16, 0.38, 7.97], [5.41, 1.02, 4.91], [6.39, 5.89, 8.51], [5.8, 3.13, 9.96], [0.02, 7.53, 3.59], [0.92, 1.88, 4.72]], "N": [[0.77, 1.02, 1.05], [5.07, 9.96, 6.36], [1.85, 7.76, 4.41], [9.96, 1.07, 9.02], [2.93, 9.81, 0.8], [0.5, 5.37, 3.02], [6.28, 4.18, 7.28], [0.97, 4.06, 5.28], [2.32, 3.31, 8.71], [4.17, 0.1, 3.58], [3.98, 7.05, 1.58], [3.45, 5.14, 4.3], [6.09, 5.3, 2.1], [1.66, 2.63, 2.92], [2.21, 4.79, 0.38], [9.47, 9.25, 3.23], [6.88, 0.36, 3.48], [7.69, 9.82, 8.64], [1.12, 5.74, 7.68], [9.67, 6.67, 5.11], [9.64, 1.66, 4.05], [4.86, 4.95, 9.72], [9.47, 3.92, 7.86], [4.82, 1.62, 9.06]], "O": [[4.06, 2.29, 6.31], [6.06, 6.14, 5.17], [8.35, 3.79, 2.27], [9.12, 9.0, 0.32], [5.64, 10.48, 1.11], [1.19, 1.66, 6.74], [0.77, 9.31, 9.42], [4.88, 9.72, 9.2], [5.65, 7.51, 7.65], [10.37, 3.53, 0.48], [6.71, 6.71, 10.4], [9.96, 7.78, 8.27], [1.04, 7.51, 0.75], [9.67, 9.98, 6.36], [7.59, 4.28, 10.04], [1.66, 0.11, 4.2], [8.14, 6.34, 7.41], [8.4, 1.12, 0.82], [3.1, 7.44, 9.41], [7.4, 8.24, 5.61], [7.34, 2.12, 8.75], [7.15, 1.27, 6.21], [3.62, 5.18, 7.06], [6.76, 8.3, 2.26], [2.28, 0.73, 9.01], [3.52, 1.84, 0.83], [2.28, 9.59, 6.91], [9.15, 6.83, 1.94], [6.15, 2.58, 1.38], [4.92, 8.34, 4.11], [8.36, 4.45, 5.16], [9.72, 6.11, 10.03], [5.86, 3.09, 4.3], [3.72, 7.59, 6.17]]}}, "density": {"method": "The volume that VASP's r²SCAN+rVV10 gave after the learned potential's quench.", "known_error": "It was 4% from the measured density (root mean square) in 45 oxide glasses and dense films.", "g_per_cm3": 7.61}, "thermal_conductivity": {"method": "Calculated by the harmonic theory of Allen and Feldman, in r²SCAN+rVV10 without spin, by our plane-wave PAW DFT code. That relaxed the cell's atoms again at its volume, to 0.003 eV/Å, and found its force constants by perturbation theory, at 500 eV and Γ. They were interpolated to 4×4×4 wavevectors, with the long-ranged forces of the Born charges. A mode's diffusivity sums its couplings to the others by the heat flux, and we gave that sum's delta function a Gaussian's standard deviation of 1.4 meV, which is four spacings of the lower half of the modes. The modes have Bose–Einstein statistics, and the structure is frozen at every temperature. Anharmonicity, the long free paths of sound waves, any electrons' heat and a film's interfaces are left out.", "known_error": "It usually reads low, and it failed its check on films. For about 55 bulk oxide glasses at room temperature, it gave a median 0.8 of the measured value, and 0.65 to 1.1 for eight in ten. About a quarter of those were measured as diffusivities, which we multiplied by our own heat capacities. For 19 oxide and nitride films the median was 0.8 too, but that range was 0.5 to 1.6, and it predicted the changes between one laboratory's films no better than assuming none. In–Zn and In–Ga–Zn oxides read 0.45 to 0.75, and no oxide of Hf or Zr could be checked. Other temperatures are nearly unchecked, and the cold values can be much lower still, as Si₃N₄'s was at 100 K.", "at_300_k_w_per_m_k": 0.77, "along_x_y_and_z_at_300_k_w_per_m_k": [0.793, 0.757, 0.761], "by_temperature_w_per_m_k": {"100 K": 0.348, "150 K": 0.493, "200 K": 0.612, "250 K": 0.703, "300 K": 0.77, "400 K": 0.859, "500 K": 0.909, "600 K": 0.94}}, "dielectric_response": {"method": "Perturbation theory in r²SCAN+rVV10 by our DFT code, on a shifted 2×2×2 mesh, with the ions' part from the harmonic modes at Γ. One soft mode can dominate that part in a cell.", "known_error": "These weren't themselves checked against measurements. In 356 oxide cells both constants were a median 2% above those of a method in VASP, whose static constant erred by about 25% against measured oxides. That one was 1.6 to 1.8 times too high for five of nine films with much La or Zr, and only 0.4 to 0.6 of the four highest measured constants, those of Nb₂O₅, SrTa₂O₆, LaLuO₃ and a bismuth borate.", "electronic_dielectric_constant": 4.84, "static_dielectric_constant": 17.5, "mean_born_charges_e": {"Al": 2.93, "Hf": 4.63, "N": -2.93, "O": -2.45}}, "run_times": ["r²SCAN+rVV10 relaxation, perturbation theory with a field and Allen–Feldman sums in our DFT code (97 atoms): 609 s on 16 vCPUs (AMD EPYC)."]}